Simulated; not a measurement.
{"formula": "Ba3PdIn3", "space_group": "C2/m", "property": "electric field gradients and quadrupole couplings", "method": {"name": "r²SCAN", "program": "our DFT code", "known_error": "In our tests on 74 crystals, 83 quadrupole couplings of various elements lay typically 10% from the measured ones, and within 25% four times in five, though small ones can be far off."}, "notes": ["The gradients are for atoms at rest. Vzz is the tensor's principal value of largest size. A coupling is the size of eQVzz/h, for the isotope's tabulated quadrupole moment Q (Stone, IAEA, INDC(NDS)-0833, 2021). A site's number counts its element's sites in the structure's order.", "Spin–orbit coupling is left out, which can move the gradients at and beside In. In our tests it moved some heavy elements' by next to nothing, and Bi's in Bi₂Se₃ by over half.", "The gradient at Pd is what is left of large parts that cancel. In our repeats of gradients over 0.3 × 10²¹ V/m² that passed our other checks, our DFT code's and VASP's sizes differed by over a quarter at 3 of 36 sites of Pd and 12 of 55 of Pt."], "caution": "Some of these results are doubtful; see the notes after them.", "values": {"sites": {"Ba1": {"Vzz_1e21_V_per_m2": 6.48, "asymmetry": 0.09, "isotope": "137Ba", "quadrupole_coupling_size_MHz": 37.0, "highest_NQR_line_MHz": 18.5}, "Ba2": {"Vzz_1e21_V_per_m2": 4.35, "asymmetry": 0.04, "isotope": "137Ba", "quadrupole_coupling_size_MHz": 24.9, "highest_NQR_line_MHz": 12.4}, "Ba3": {"Vzz_1e21_V_per_m2": -5.26, "asymmetry": 0.79, "isotope": "137Ba", "quadrupole_coupling_size_MHz": 30.0, "highest_NQR_line_MHz": 16.5}, "Pd": {"Vzz_1e21_V_per_m2": -7.89, "asymmetry": 0.21, "isotope": "105Pd", "quadrupole_coupling_size_MHz": 126, "highest_NQR_line_MHz": 37.5}, "In1": {"Vzz_1e21_V_per_m2": 2.57, "asymmetry": 0.01, "Vzz_axis": "at 57° to its shortest bond (to Pd)", "isotope": "115In", "quadrupole_coupling_size_MHz": 48.0, "highest_NQR_line_MHz": 7.99}, "In2": {"Vzz_1e21_V_per_m2": 11.4, "asymmetry": 0.59, "Vzz_axis": "along b", "isotope": "115In", "quadrupole_coupling_size_MHz": 212, "highest_NQR_line_MHz": 34.4}, "In3": {"Vzz_1e21_V_per_m2": 12.5, "asymmetry": 0.64, "Vzz_axis": "along b", "isotope": "115In", "quadrupole_coupling_size_MHz": 234, "highest_NQR_line_MHz": 37.6}}}, "structure": {"cell": {"a": 13.247, "b": 4.475, "c": 17.491, "beta": 107.31}, "sites": [["Ba", "4i", 0.0143, 0, 0.3927], ["Ba", "4i", 0.1165, 0, 0.9208], ["Ba", "4i", 0.2385, 0, 0.2419], ["Pd", "4i", 0.2958, 0, 0.6201], ["In", "4i", 0.308, 0, 0.46], ["In", "4i", 0.4008, 0, 0.9213], ["In", "4i", 0.4712, 0, 0.7628]], "relaxed_in": "r²SCAN", "starting_structure": "a calculated one from the Alexandria database"}, "ground_state": {"method": "r²SCAN", "program": "our DFT code", "energy_above_hull_meV_per_atom": 44, "magnetic_order": "none"}, "notes_on_the_results": {"notes": ["At In1, a coarser mesh of k-points changes the gradient by 7%.", "By Löwdin's projections, In1's p orbital along the axis of Vzz holds 0.68 electrons, and the two across it 0.68 each on average; In2's p orbital along the axis of Vzz holds 0.65 electrons, and the two across it 0.76 each on average; In3's p orbital along the axis of Vzz holds 0.64 electrons, and the two across it 0.78 each on average. These counts move charge from anions to cations, so they compare only between sites with like neighbours, and to about 0.03 electron. In our tests an imbalance of under 0.2 electron followed the gradient poorly.", "At Ba1, Ba2, Ba3 and Pd, a coarser mesh of k-points may change the gradient by up to a quarter, or by 0.04 × 10²¹ V/m² where it is small."]}, "run_times": {"this_property": ["Our DFT code, r²SCAN single point with electric field gradients, 2 runs (14 atoms): 17 s (216 k-points) and 47 s (441 k-points) on 16 vCPUs (AMD EPYC).", "Our DFT code, r²SCAN single point (14 atoms, 216 k-points): 32 s on 16 vCPUs (AMD EPYC).", "Together these used 26 vCPU-minutes."]}}